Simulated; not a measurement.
{"formula": "MnH2C6O4S", "space_group": "C2/c", "property": "relaxed structure and formation energy", "method": {"name": "r²SCAN+rVV10", "program": "dft", "known_error": "On molecular and organic crystals with hydrogen in our tests, none with a Hubbard U, it put 14 formation energies 0.1 eV per atom below their measured enthalpies, and made volumes 5% too small, on average. Its competing phases and elements may have used one too. Put on one zero, their energies agreed within 0.13 meV per atom in nine of ten, but about one magnetic run in fifty ended in another state."}, "notes": ["The hull is built from a list of measured and predicted phases of these elements, in the same method. Most of those were relaxed by a learned potential and then loosely by DFT, which in a few left the potential's cell as it was.", "In our tests the cohesive energies of 22 transition metals missed by 0.4 eV per atom on average, and a compound carries its elements' errors in proportion.", "An organic compound can lie far above the hull and still keep, since its bonds change only over high barriers.", "A label such as C1 counts that element's sites, in the structure's order.", "Our list of phases has no other structure of this formula, so none was compared.", "Its gap is called direct or indirect in the zone of the magnetic cell, which is twice as large as the crystal's primitive cell and folds its bands.", "Without a U, the gap in r²SCAN+rVV10 of a compound with moments on an open d shell can be several times too narrow.", "r²SCAN+rVV10 can choose the wrong magnetic order, or give one to a crystal that really has none."], "structure": {"cell": {"a": 4.562, "b": 26.264, "c": 6.033, "beta": 110.16}, "sites": [["Mn", "4e", 0, 0.2228, 0.25], ["H", "8f", 0.2246, 0.4277, 0.9668], ["C", "8f", 0.071, 0.369, 0.1611], ["C", "8f", 0.1227, 0.4173, 0.0976], ["C", "8f", 0.1399, 0.3248, 0.0345], ["O", "8f", 0.0236, 0.2842, 0.4881], ["O", "8f", 0.1518, 0.1696, 0.0547], ["S", "4e", 0, 0.4624, 0.25]], "relaxed_in": "r²SCAN+rVV10", "before_relaxation": {"source": "a measured one from the Crystallography Open Database", "space_group": "C2/c", "cell": {"a": 4.608, "b": 26.4, "c": 6.123, "beta": 109.04}, "sites": [["Mn", "4e", 0, 0.2229, 0.25], ["H", "8f", 0.2045, 0.4242, 0.9833], ["C", "8f", 0.0688, 0.3694, 0.1597], ["C", "8f", 0.1172, 0.4169, 0.0969], ["C", "8f", 0.1363, 0.3251, 0.0338], ["O", "8f", 0.0271, 0.2849, 0.488], ["O", "8f", 0.1556, 0.1695, 0.0538], ["S", "4e", 0, 0.4622, 0.25]]}}, "values": {"formation_energy_eV_per_atom": -0.665, "energy_above_hull_meV_per_atom": 200, "cohesive_energy_eV_per_atom": 5.58, "band_gap_eV": 2.27, "gap_is_direct": false, "least_direct_gap_eV": 2.29, "density_g_per_cm3": 2.2, "volume_Å3_per_atom": 12.12, "magnetic_order": "antiferromagnetic", "kind_of_order_is_decided_in_this_method": true, "net_moment_μB_per_formula_unit": 0.0, "dimensions_of_bonding": 2, "is_polar": false, "nearest_neighbours_Å": {"H–C": 1.08, "C–O": 1.25, "C–C": 1.37, "C–S": 1.71, "Mn–O": 2.09}, "neighbours": {"Mn": "6 O (2 at 2.09, 2 at 2.14 and 2 at 2.21 Å)", "H": "1 C at 1.08 Å", "C1": "3 C (1 at 1.37, 1 at 1.43 and 1 at 1.48 Å)", "C2": "1 H at 1.08 Å, 1 C at 1.37 Å and 1 S at 1.71 Å (C–C–S 112°)", "C3": "2 O at 1.25 and 1.28 Å (123° apart) and 1 C at 1.48 Å", "O1": "1 C at 1.28 Å and 2 Mn at 2.14 and 2.21 Å", "O2": "1 C at 1.25 Å and 1 Mn at 2.09 Å (C–O–Mn 128°)", "S": "2 C at 1.71 Å (92° apart)"}, "shortest_distances_of_other_pairs_Å": {"Mn–Mn": 3.41}, "lowest_mixture_of_other_formulas": [{"formula": "MnCO3", "space_group": "R-3c", "share_of_atoms": 0.357, "formation_energy_eV_per_atom": -1.782, "structure_is_from": "the Materials Project"}, {"formula": "C", "share_of_atoms": 0.357}, {"formula": "H2O", "space_group": "R-3", "share_of_atoms": 0.214, "formation_energy_eV_per_atom": -1.067, "structure_is_from": "the Materials Project"}, {"formula": "S", "share_of_atoms": 0.071}], "energy_above_that_mixture_meV_per_atom": 200}, "measured": ["Measured at an unlisted temperature: a = 4.608 Å, b = 26.400 Å, c = 6.123 Å and β = 109.04° (Wang et al., Acta Crystallographica C, 2014; COD 2019606). The relaxed volume is 3.6% smaller. In the measured cell, the relaxed fractional coordinates put every atom but H within 0.03 Å of its measured place, and every H within 0.19 Å. A measured place of H is often rough, above all where it was found with X-rays, which hardly see H and put it too near the atom that it is bonded to.", "Measured: volume 12.57 Å³/atom (296 K, diffraction)."], "notes_on_the_results": {"notes": ["DFT reaches this structure both by itself and after a learned potential has taken the relaxation's first steps. No distortion of lower symmetry was looked for, except any that an order of spins or orbitals brings, so the crystal may be unstable against one.", "Through its 6 O, Mn shares edges with 2 Mn. That count leaves out C and S.", "The strongest bonds, judged by their lengths, form layers, and the shortest contact between those is H–S at 3.19 Å. Between atoms other than H it is S–S at 3.60 Å.", "The formation energy is relative to antiferromagnetic δ-Mn (lower in r²SCAN+rVV10 than its usual form), H₂ molecules, graphite, O₂ molecules and orthorhombic S₈.", "The relaxed crystal is itself among the listed phases, and the Materials Project or the COD lists a sample in its space group."]}, "run_times": {"relaxation_and_ground_state": ["The learned potential PET-OMat, first guess at the structure, which DFT may not use (28 atoms): 13 s on 4 vCPUs (Intel Xeon).", "r²SCAN+rVV10 single point, 16 runs (spin-polarised): from 9 s (28 atoms, 30 k-points, light settings) to 42 s (112 atoms, 20 k-points, light settings) on 16 vCPUs (AMD EPYC), summing to 3.8 min.", "r²SCAN+rVV10 relaxation, 5 runs (spin-polarised): from 13 s (28 atoms, 20 k-points, 8 steps) to 90 s (56 atoms, 60 k-points, 5 steps) on 16 vCPUs (AMD EPYC), summing to 3.1 min.", "r²SCAN+rVV10 single point with band energies, 3 runs (56 atoms, 60 k-points, spin-polarised): from 55 s (bands at 15 k-points) to 99 s (bands at 54 k-points) on 16 vCPUs (AMD EPYC), summing to 3.6 min.", "Together these used 2.8 vCPU-hours."]}}